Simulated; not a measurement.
{"formula": "Li2YAtO6", "space_group": "R-3", "property": "spin–orbit splittings at the band edges", "method": {"name": "r²SCAN with spin–orbit coupling", "program": "dft", "known_error": "In our tests on 11 semiconductors with no atom heavier than tellurium, r²SCAN's split-off energies were typically 5% under the measured ones (in Carrier and Wei, arXiv:cond-mat/0403409), while its gaps are usually too narrow, and its spin splittings have had only one test against measurement (Sakano et al., arXiv:1205.3005)."}, "notes": ["The bands, and so the gap, were made self-consistent with spin–orbit coupling, with no atom moved.", "The crystal has an inversion, which with time reversal keeps every level twofold, so no band's spins are split.", "Coordinates of k are in the reciprocal axes of the conventional cell.", "The remaining notes are on the crystal's structure and ground state.", "Nearly all the compounds of At from which the hull is built are copies of like elements' compounds, so a missing competing phase is likelier than usual.", "Spin–orbit coupling, left out unless a result names it, is strong in At. In our r²SCAN tests it raised four astatides' formation energies by 0.2 eV per At atom, lowered KAtF₄'s by as much, and narrowed the astatides' gaps by up to 0.9 eV.", "The gap in r²SCAN is typically 20 to 30% too narrow, by our tests."], "structure": {"cell": {"a": 5.265, "c": 15.36}, "sites": [["Li", "6c", 0, 0, 0.2025], ["Y", "3a", 0, 0, 0], ["At", "3b", 0, 0, 0.5], ["O", "18f", 0.0121, 0.3634, 0.2392]], "relaxed_in": "r²SCAN", "starting_structure": "a guess, made by putting other elements into another crystal's structure, with its cell estimated from like compounds, by learned potentials and a fit to DFT's volumes"}, "values": {"r²SCAN_gap_without_the_coupling_eV": 1.9, "r²SCAN_gap_with_the_coupling_eV": 1.94, "valence_top_at": "zone-boundary point k = (0.5, 0, 0.5)", "conduction_bottom_at": "zone-boundary point k = (0, 0.5, 1)", "valence_spin_splitting_meV": 0, "valence_spin_splitting_coefficient_α_eV_Å": 0, "conduction_spin_splitting_meV": 0, "conduction_spin_splitting_coefficient_α_eV_Å": 0}, "ground_state": {"method": "r²SCAN", "program": "dft", "energy_above_hull_meV_per_atom": 62, "magnetic_order": "none"}, "notes_on_the_results": {"notes": ["Without the coupling, neither edge is a threefold level that lies clear of the other bands, so no split-off energy is given."]}, "run_times": {"this_property": ["r²SCAN+SOC single point with band energies (10 atoms, 81 k-points, with a search for the band edges over many further k-points): 72 s on 16 vCPUs (Intel Xeon)."]}}